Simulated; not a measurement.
{"formula": "CaLaCr2O6", "space_group": "Pmn2_1", "property": "refractive index and optical absorption", "method": {"name": "r²SCAN+U by independent particles, moved to HSE06's gap, without excitons, local fields, phonons or spin–orbit coupling", "program": "dft", "known_error": "We have no test on magnets, and in our tests on 54 other crystals with direct gaps over 1.2 eV, it missed the refractive index measured below the gap by 3% on average."}, "notes": ["HSE06 can hold up moments and open a false gap in a compound that is really a metal, as many with one d electron or a mixed valence are.", "The onsets share the error of HSE06's gap. In our tests on 44 magnetic insulators of 3d metals, HSE06 missed the measured gap, mostly an edge of absorption, by 0.7 eV on average, and was usually too wide.", "The remaining notes are on the crystal's structure and ground state.", "In our tests on oxides, the gap in r²SCAN with a U missed measured ones by 0.5 eV on average, and was about as often too wide as too narrow.", "r²SCAN+U can choose the wrong magnetic order, or give one to a crystal that really has none."], "caution": "Some of these results are doubtful; see the notes after them.", "structure": {"cell": {"a": 7.723, "b": 5.372, "c": 5.375}, "sites": [["Ca", "2a", 0, 0.2157, 0], ["La", "2a", 0, 0.7287, 0.4919], ["Cr", "4b", 0.2496, 0.2512, 0.4942], ["O", "2a", 0, 0.2602, 0.5642], ["O", "2a", 0, 0.764, 0.9352], ["O", "4b", 0.2132, 0.4653, 0.2083], ["O", "4b", 0.2189, 0.9705, 0.2732]], "relaxed_in": "r²SCAN+U (U = 1 eV on Cr)", "starting_structure": "a calculated one from the Materials Project"}, "values": {"refractive_index_at_long_wavelengths": 2.66, "electronic_permittivity": 7.3, "refractive_index_at_589_nm": 1.72, "refractive_index_at_589_nm_by_polarisation": {"along a": 2.05, "along b": 0.81, "along c": 0.83}, "birefringence_at_long_wavelengths": 1.084, "birefringence_at_589_nm": 1.415, "abbe_number": null, "onset_of_direct_absorption_at_1_per_μm_eV": 1.68, "onset_above_band_gap_eV": 0.03, "onset_of_direct_absorption_at_10_per_μm_eV": 1.71, "direct_absorption_at_589_nm_per_μm": 31, "efficiency_of_an_ideal_solar_cell_0.5_μm_thick_by_direct_absorption_percent": 27.8}, "ground_state": {"method": "r²SCAN+U", "program": "dft", "energy_above_hull_meV_per_atom": 23, "magnetic_order": "antiferromagnetic"}, "notes_on_the_results": {"notes": ["Every transition is moved up by 1.34 eV, which makes the least direct gap 1.68 eV, as in HSE06. The band gap in HSE06 is 1.65 eV, and without phonons nothing is absorbed between the two.", "The transition across r²SCAN+U's least direct gap is weak: its Kane energy 2|p|²/m is 0.11 eV, as a mean over polarisations (0.00 along a, 0.21 along b and 0.13 along c). No transition at that point up to 3.0 eV higher has a mean Kane energy of 1 eV. But absorption is strong just above that gap, so the transition across the least direct gap doesn't describe the edge.", "The polarisations' onsets lie close together: their spread, from where one reaches 1 per μm to where all do, is 0.04 eV.", "Up to 9 eV, the mean ε₂, smoothed, has peaks of 17 at 1.8 eV, 2.4 at 4.0 eV and 5.3 at 8.0 eV.", "Light of 589 nm lies above the direct gap, so the index there is the real part of a complex one, which we haven't tested and which can change fast with the wavelength. The mean index doesn't rise from 656 nm to 486, where it is 2.65 and 1.63, so it has no Abbe number.", "The mean indices, the absorption, its onsets and the efficiency are from n and k averaged over the three principal polarisations, whose permittivities are the eigenvalues of the complex tensor. The electronic permittivity is the mean of those eigenvalues in the static limit, and so needn't be the mean index squared. At 589 nm the three polarisations have indices of 0.84, 2.05 and 2.26, and coefficients 4πk/λ of 84, 2.3 and 5.2 per μm. The calculated state has less symmetry than the space group, so the principal polarisations aren't those that the space group singles out, and this spectrum is that of one domain. Where the polarisations differ much, a real film or powder can be far from their mean, depending on its grains' size and orientation. For the first polarisation, ε₁ is negative, and a flat face would reflect 82% of the light, so the coefficient says how fast light dies away inside the crystal, and not how much of a beam is absorbed. Strong transitions at lower photon energies push at least one polarisation's ε₁ near or below zero there. Local fields and those transitions' lifetimes would move and weaken that resonance, so the values at this wavelength are only rough.", "Sunlight (AM1.5G) offers 24.2 mA/cm² above the band gap of 1.65 eV, of which a film 500 nm thick on a mirror, with no reflection at its front, absorbs 22.4. With only the radiative loss of a perfect absorber with that gap, a film's efficiency would be 27.8%. That is as uncertain as the absorption near the edge.", "The shift exceeds the gap that it corrects, so the strength of the absorption near the edge is uncertain. Where that absorption is strong, the index is uncertain too, even at long wavelengths. In a magnet one shift for all transitions is crude, and those within an ion's own shell, which colour many such crystals, are missing. Its magnetic order, with its orbitals, has less symmetry than the given structure, and so adds to any difference between polarisations. Domains, or warmth, would average that part out. r²SCAN+U misplaces the f levels of La, so the transitions from or to them are unreliable.", "The order of its spins splits polarisations that the given structure makes alike, so the spread of the onsets is unsure, and the birefringence may owe something to that order.", "The remaining notes are on the crystal's structure and ground state.", "In its magnetic order, a distortion strains the crystal by up to 0.7% and shifts atoms by up to 0.03 Å, which is averaged out in the structure that is given."]}, "run_times": {"this_property": ["HSE06 single point with band energies (40 atoms, 3×3×3 k-mesh, bands at 8 k-points, spin-polarised): 3.5 min on 32 vCPUs (AMD EPYC).", "r²SCAN+U single point with independent-particle optics, 2 runs (40 atoms, 240 k-points, spin-polarised): 9.5 min (1 k-point for the optics, 153 empty bands) and 3.3 h (212 empty bands) on 16 vCPUs (AMD EPYC).", "Together these used 57 vCPU-hours."]}}